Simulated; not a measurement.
{"formula": "HfTiPd4", "space_group": "C2/m", "property": "Bader charges", "method": {"name": "r²SCAN, with Bader's analysis of the density", "program": "our DFT code", "known_error": "In our tests on over 100 crystals, our DFT code's and VASP's mean charges of an element differed by 0.01 e in the median, and by about 0.3 e at most, in perchlorates, where our DFT code's match a calculation with all the electrons."}, "notes": ["A Bader charge is not an oxidation state: in a salt it's usually smaller, and in an alloy it also counts how the atoms share the space.", "Our own script averages the atoms' charges, and gives any maximum of the density on a bond between two like atoms of a non-metal or metalloid to those atoms.", "Electrons between the atoms, as in an electride, count as an atom's unless the density has a maximum there.", "The values leave out spin–orbit coupling."], "values": {"mean_charges_e": {"Hf": 1.77, "Ti": 1.53, "Pd": -0.82}, "mean_basin_volumes_Å3": {"Hf": 12.7, "Ti": 9.8, "Pd": 18.4}}, "structure": {"cell": {"a": 9.236, "b": 3.463, "c": 6.391, "beta": 110.06}, "sites": [["Hf", "2a", 0, 0, 0], ["Ti", "2c", 0, 0, 0.5], ["Pd", "4i", 0.3375, 0, 0.1796], ["Pd", "4i", 0.3432, 0, 0.6606]], "relaxed_in": "r²SCAN", "starting_structure": "a calculated one from the Alexandria database"}, "ground_state": {"method": "r²SCAN", "program": "our DFT code", "energy_above_hull_meV_per_atom": 44, "magnetic_order": "none"}, "run_times": {"this_property": ["Our DFT code, r²SCAN single point with Bader charges (6 atoms, 972 k-points): 39 s on 4 vCPUs (AMD EPYC)."]}}